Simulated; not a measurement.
{"formula": "Fe5CoGa2", "space_group": "Pbam", "property": "magnetic ground state among collinear orders", "method": {"name": "r²SCAN", "program": "dft", "known_error": "On metals of V to Ni other than oxides and halides in our tests, it told rightly whether a magnet has a net moment or is an antiferromagnet in 82 of 96, made strong magnets' net moments 14% too large on average, and gave moments to 13 of 22 that have no magnetic order. Its competing phases and elements may have used one too. Put on one zero, their energies agreed within 0.13 meV per atom in nine of ten, but about one magnetic run in fifty ended in another state."}, "notes": ["The moments are spins alone, and a site's is that within a sphere whose radius is about 0.4 of its atom's shortest bond.", "A label such as Fe1 counts that element's sites, in the structure's order.", "The polarisation is averaged over about 0.1 eV.", "Moments that are too large can reverse the polarisation's sign, as they do in iron.", "r²SCAN puts the magnetic metals Cr, Fe and Co too low in energy beside many of their compounds, so one that has been made can seem unstable, most of all where that element is among its competing phases.", "In our tests r²SCAN made most magnetic metals' net moments too large, a few by over half. A weak moment can be several times too large, and even a large one may not be real."], "caution": "Some of these results are doubtful; see the notes after them.", "structure": {"cell": {"a": 5.16, "b": 10.329, "c": 3.623}, "sites": [["Fe", "2a", 0, 0, 0], ["Fe", "4g", 0.0059, 0.253, 0], ["Fe", "4h", 0.2467, 0.8754, 0.5], ["Co", "2c", 0, 0.5, 0], ["Ga", "4h", 0.2473, 0.625, 0.5]], "relaxed_in": "r²SCAN", "starting_structure": "a calculated one from the Alexandria database"}, "values": {"magnetic_order": "ferromagnetic", "kind_of_order_is_decided_in_this_method": true, "net_moment_μB_per_formula_unit": 14.28, "magnetisation_T": 1.72, "site_moments_μB": {"Fe1": 2.72, "Fe2": 2.68, "Fe3": 2.69, "Co": 1.78, "Ga": -0.15}, "spin_polarisation_at_fermi_level_percent": 1, "list_of_orders": [{"order": "parallel spins", "energy_meV_per_magnetic_atom": 0}, {"order": "Co opposed to Fe (spins opposed in all of the Co–Fe2 pairs at 2.55 Å, none of the Fe2–Fe3 pairs at 2.55 Å, none of the Fe2–Fe2 pairs at 2.58 Å and none of the Fe3–Fe3 pairs at 3.62 Å) (1.3 μB on Co)", "energy_meV_per_magnetic_atom": 141}, {"order": "spins opposed in half of the Co–Fe2 pairs at 2.55 Å, none of the Fe2–Fe3 pairs at 2.55 Å, none of the Fe2–Fe2 pairs at 2.58 Å and 1/3 of the Fe3–Fe3 pairs at 3.62 Å", "energy_meV_per_magnetic_atom": 153}]}, "ground_state": {"method": "r²SCAN", "program": "dft", "energy_above_hull_meV_per_atom": 24}, "notes_on_the_results": {"notes": ["By their coarse meshes of k-points, the list's energies can be several meV off.", "This is the lowest state found from 41 collinear starts. The list's distances and energies, per Fe or Co atom, are from rougher runs with fewer k-points, on the structure relaxed from parallel spins. With the two compared states relaxed and with the full k-points, the best other state lies 135 meV per Fe or Co atom higher. The list leaves out further states, from +164 up."]}}